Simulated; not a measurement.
{"formula": "SrYNi2As2", "space_group": "P-3m1", "property": "orbital make-up of the electronic states", "method": {"name": "r²SCAN, with Löwdin's projections of the states", "program": "our DFT code", "known_error": "In our tests on 61 crystals, our DFT code and VASP agreed within 0.05 eV on a centre and 1 point on a share nine times in ten, but another choice of orbitals often changes a share by 10 to 60% of itself, and typically moves a centre by 0.1 eV, or by 0.3 for an early metal's d and 0.7 for a metal's p."}, "notes": ["Our DFT code projects the states on free atoms' orbitals, made orthogonal by Löwdin's method, and our own script averages over energy, so counts and shares are approximate.", "A shell's centre is the mean energy of the middle 80% of its filled states, over all its element's atoms, and its marks are the means around their 10% and 90% points. Its count includes its share of the bonds, so a formally empty shell has one too.", "Energies are from the Fermi level, and states are counted down to −12 eV, or −17 for Y 4d, As 4s and As 4p. A shell may have gaps between its marks, so its centre is a mean and needn't be a level. Weight in a distant band can pull a mark far out, and the centre too.", "Densities of states are of both spins, and are converged to about 5%, except beside narrow peaks and in dips. Those at the Fermi level are averaged over about 0.1 eV, so beside a steep edge they take in its tail.", "The rest of the states lies in shells that aren't named, such as most elements' outer s, or in no orbital, as between the atoms. Most metals' empty p shells aren't projected on, so their neighbours' counts and shares take in part of that weight.", "The empty d shell of Sr is projected on for the shares, and not for the counts.", "The d shells of Sr and Y are wide enough to take in part of the neighbours' states, so their weight in the filled states and at the Fermi level can be too high."], "structure": {"cell": {"a": 4.049, "c": 8.356}, "sites": [["Sr", "1a", 0, 0, 0], ["Y", "1b", 0, 0, 0.5], ["Ni", "2d", "1/3", "2/3", 0.2756], ["As", "2d", "1/3", "2/3", 0.7331]], "relaxed_in": "r²SCAN", "starting_structure": "a calculated one from the Alexandria database"}, "values": {"filled_shells": {"Y 4d": {"electrons_per_atom": 2.1, "centre_eV": null, "lower_mark_eV": null, "upper_mark_eV": -0.6}, "Ni 3d": {"electrons_per_atom": 9.0, "centre_eV": -1.51, "lower_mark_eV": -3.2, "upper_mark_eV": -0.6}, "As 4s": {"electrons_per_atom": 1.6, "centre_eV": -11.3, "lower_mark_eV": -11.8, "upper_mark_eV": -9.1}, "As 4p": {"electrons_per_atom": 4.2, "centre_eV": -3.36, "lower_mark_eV": -5.0, "upper_mark_eV": -0.7}}, "states_at_the_fermi_level_per_eV_per_atom": 0.28, "mean_states_per_eV_per_atom_in_ranges_from_the_fermi_level": {"−1.5 to 0 eV": 1.41, "−0.3 to 0 eV": 0.63, "0 to 0.3 eV": 0.27, "0 to 1.5 eV": 0.37}, "shares_at_the_fermi_level_percent": {"Ni 3d": 50, "As 4p": 25, "Y 4d": 12, "Sr 4d": 6, "As 4s": 1, "the rest": 6}, "states_at_the_fermi_level_per_eV_per_atom_of_its_element": {"Sr 4d": 0.093, "Y 4d": 0.2, "Ni 3d": 0.42, "As 4s": 0.01, "As 4p": 0.21}}, "ground_state": {"method": "r²SCAN", "program": "our DFT code", "energy_above_hull_meV_per_atom": 9, "magnetic_order": "none"}, "notes_on_the_results": {"notes": ["Part of Y 4d lies far down, among the s bands, which pull its lower mark down to −8.5 eV, and can pull its centre too, which comes out at −2.79 eV, so neither is given as a value.", "Within 1.5 eV of the Fermi level the density of states, per eV and atom and averaged over about 0.1 eV, is highest (3.49) at −1.45 eV. It stays above half of that from −1.83 to −1.23 eV, which reaches beyond those 1.5 eV. Within 1.5 eV of the Fermi level it is lowest (0.26) at +0.10 eV."]}, "run_times": {"this_property": ["Our DFT code, r²SCAN single point with density of states, 2 runs (6 atoms, 500 k-points, 2,888-point k-mesh for the density of states): 14 s each on 16 vCPUs (AMD EPYC).", "Of these, the runs added for the analysis of the shells (methods run: r²SCAN) used 3.7 vCPU-minutes.", "Of these, the runs added for the analysis of the Fermi level (methods run: r²SCAN) used 3.7 vCPU-minutes.", "A calculation may also rest on runs that weren't added for it."]}}